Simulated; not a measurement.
{"formula": "CoAs", "space_group": "P6_3/mmc", "property": "band gap", "method": {"name": "HSE06, without phonons or spin–orbit coupling", "program": "dft", "known_error": "In our tests HSE06 closed several narrow gaps, of up to 0.3 eV, and an optical one of 0.75 eV. A zero can also be false where the real crystal has a lower symmetry."}, "notes": ["The run keeps the crystal's symmetry, so it could miss a gap that needs orbitals or charges to order.", "The remaining notes are on the crystal's structure and ground state.", "r²SCAN puts the magnetic metals Cr, Fe and Co too low in energy beside many of their compounds, so one that has been made can seem unstable, most of all where that element is among its competing phases."], "caution": "Some of these results are doubtful; see the notes after them.", "structure": {"cell": {"a": 3.541, "c": 4.989}, "sites": [["Co", "2a", 0, 0, 0], ["As", "2c", "1/3", "2/3", 0.25]], "relaxed_in": "r²SCAN", "starting_structure": "a calculated one from the Materials Project"}, "values": {"band_gap_eV": 0.0, "sizes_of_the_largest_moments_within_atomic_spheres_μB": {"Co": 1.36}}, "measured": ["Measured on CoAs (Pnma): band gap 0 eV (a metal, no gap).", "Measured on CoAs (Pnma): band gap 0 eV (metallic, no gap)."], "ground_state": {"method": "r²SCAN", "program": "dft", "energy_above_hull_meV_per_atom": 43, "band_gap_eV": 0.0, "magnetic_order": "antiferromagnetic"}, "notes_on_the_results": {"notes": ["The moments change markedly in HSE06: one on Co is 1.36 μB, against 0.52 μB in r²SCAN.", "The remaining notes are on the crystal's structure and ground state.", "Another structure of this formula, a measured one (COD 9007662) in space group Pnma, lies 26 meV per atom below the crystal.", "DFT often gives a metal weak moments that the real one lacks, so this one's may not be real.", "In its magnetic order, a distortion strains the crystal by up to 0.2%, which is averaged out in the structure that is given."]}, "run_times": {"this_property": ["HSE06 single point with band energies (8 atoms, 192 k-points, bands at 8 k-points, spin-polarised): 10 min on 16 vCPUs (AMD EPYC).", "HSE06 single point (8 atoms, 192 k-points, spin-polarised): 2.5 min on 16 vCPUs (AMD EPYC).", "Together these used 3.4 vCPU-hours."]}}